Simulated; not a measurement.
{"formula": "HfZr8Co2", "space_group": "P-1", "property": "orbital make-up of the electronic states", "method": {"name": "r²SCAN, with Löwdin's projections of the states", "program": "our DFT code", "known_error": "In our tests on 61 crystals, our DFT code and VASP agreed within 0.05 eV on a centre and 1 point on a share nine times in ten, but another choice of orbitals often changes a share by 10 to 60% of itself, and typically moves a centre by 0.1 eV, or by 0.3 for an early metal's d and 0.7 for a metal's p."}, "notes": ["Our DFT code projects the states on free atoms' orbitals, made orthogonal by Löwdin's method, and our own script averages over energy, so counts and shares are approximate.", "A shell's centre is the mean energy of the middle 80% of its filled states, over all its element's atoms, and its marks are the means around their 10% and 90% points. Its count includes its share of the bonds, so a formally empty shell has one too.", "Energies are from the Fermi level, and states are counted down to −12 eV, or −17 for Hf 5d and Zr 4d. A shell may have gaps between its marks, so its centre is a mean and needn't be a level. Weight in a distant band can pull a mark far out, and the centre too.", "Densities of states are of both spins, and are converged to about 5%, except beside narrow peaks and in dips. Those at the Fermi level are averaged over about 0.1 eV, so beside a steep edge they take in its tail.", "The rest of the states lies in shells that aren't named, such as most elements' outer s, or in no orbital, as between the atoms. Most metals' empty p shells aren't projected on, so their neighbours' counts and shares take in part of that weight.", "These states are calculated without spin–orbit coupling, which would split Hf 5d.", "The remaining notes are on the crystal's structure and ground state.", "r²SCAN puts the magnetic metals Cr, Fe and Co too low in energy beside many of their compounds, so one that has been made can seem unstable, most of all where that element is among its competing phases."], "values": {"filled_shells": {"Hf 5d": {"electrons_per_atom": 3.1, "centre_eV": -1.64, "lower_mark_eV": -3.1, "upper_mark_eV": -0.3}, "Zr 4d": {"electrons_per_atom": 3.1, "centre_eV": -1.52, "lower_mark_eV": -3.0, "upper_mark_eV": -0.3}, "Co 3d": {"electrons_per_atom": 7.9, "centre_eV": -2.05, "lower_mark_eV": -2.8, "upper_mark_eV": -0.9}}, "states_at_the_fermi_level_per_eV_per_atom": 0.93, "mean_states_per_eV_per_atom_in_ranges_from_the_fermi_level": {"−1.5 to 0 eV": 1.21, "−0.3 to 0 eV": 1.0, "0 to 0.3 eV": 0.96, "0 to 1.5 eV": 1.05}, "shares_at_the_fermi_level_percent": {"Zr 4d": 65, "Co 3d": 12, "Hf 5d": 9, "the rest": 15}, "states_at_the_fermi_level_per_eV_per_atom_of_its_element": {"Hf 5d": 0.9, "Zr 4d": 0.83, "Co 3d": 0.59}}, "structure": {"cell": {"a": 5.517, "b": 6.069, "c": 7.826, "alpha": 111.01, "beta": 107.29, "gamma": 93.52}, "sites": [["Hf", "1a", 0, 0, 0], ["Zr", "2i", 0.2309, 0.0762, 0.4427], ["Zr", "2i", 0.2438, 0.3563, 0.8588], ["Zr", "2i", 0.2559, 0.5172, 0.3268], ["Zr", "2i", 0.3592, 0.8278, 0.7658], ["Co", "2i", 0.3148, 0.7674, 0.1316]], "relaxed_in": "r²SCAN", "starting_structure": "a calculated one from the Alexandria database"}, "ground_state": {"method": "r²SCAN", "program": "our DFT code", "energy_above_hull_meV_per_atom": 110, "magnetic_order": "none"}, "notes_on_the_results": {"notes": ["Within 1.5 eV of the Fermi level the density of states, per eV and atom and averaged over about 0.1 eV, is highest (1.53) at −0.55 eV. Within 1.5 eV of the Fermi level it is lowest (0.92) at −0.05 eV."]}, "run_times": {"this_property": ["Our DFT code, r²SCAN single point with density of states (11 atoms, 245 k-points, 1,560-point k-mesh for the density of states): 1.8 min on 16 vCPUs (AMD EPYC)."]}}